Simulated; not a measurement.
{"formula": "PbCo2(HPO4)(PO4)(OH)·H2O", "space_group": "P2_1/m", "property": "refractive index and optical absorption", "method": {"name": "r²SCAN+U by independent particles, moved to HSE06's gap, without excitons, local fields, phonons or spin–orbit coupling", "program": "dft", "known_error": "We have no test on magnets, and in our tests on 54 other crystals with direct gaps over 1.2 eV, it missed the refractive index measured below the gap by 3% on average."}, "notes": ["In a magnet one shift for all transitions is crude, and those within an ion's own shell, which colour many such crystals, are missing. If p, d or f levels of Pb form a band edge, spin–orbit coupling mixes them, which can brighten a weak or forbidden transition, though not one that parity forbids, and can shrink the spread between polarisations.", "The onsets share the error of HSE06's gap. In our tests on 44 magnetic insulators of 3d metals, HSE06 missed the measured gap, mostly an edge of absorption, by 0.7 eV on average, and was usually too wide.", "The remaining notes are on the crystal's structure and ground state.", "In our tests on oxides, the gap in r²SCAN with a U missed measured ones by 0.5 eV on average, and was about as often too wide as too narrow.", "r²SCAN+U can choose the wrong magnetic order, or give one to a crystal that really has none."], "caution": "The crystal's structure or ground state is in some doubt; see the notes after the results.", "structure": {"cell": {"a": 7.45, "b": 6.302, "c": 8.927, "beta": 114.03}, "sites": [["Pb", "2e", 0.4905, 0.25, 0.2651], ["Co", "2a", 0, 0, 0], ["Co", "2c", 0, 0, 0.5], ["H", "2e", 0.0521, 0.25, 0.2849], ["H", "2e", 0.2531, 0.25, 0.4623], ["H", "2e", 0.589, 0.25, 0.8825], ["H", "2e", 0.8075, 0.25, 0.1087], ["P", "2e", 0.2741, 0.25, 0.8248], ["P", "2e", 0.7106, 0.25, 0.6614], ["O", "2e", 0.1078, 0.25, 0.4123], ["O", "2e", 0.1793, 0.25, 0.9485], ["O", "2e", 0.4961, 0.25, 0.5347], ["O", "2e", 0.5052, 0.25, 0.9424], ["O", "2e", 0.842, 0.25, 0.5634], ["O", "2e", 0.9361, 0.25, 0.1075], ["O", "4f", 0.2341, 0.0472, 0.7229], ["O", "4f", 0.2509, 0.5525, 0.2265]], "relaxed_in": "r²SCAN+U (U = 2.3 eV on Co)", "starting_structure": "a measured one from the Crystallography Open Database"}, "values": {"refractive_index_at_long_wavelengths": 1.78, "electronic_permittivity": 3.16, "refractive_index_at_589_nm": 1.8, "refractive_index_at_589_nm_by_polarisation": {"at 12° from a": 1.79, "along b": 1.8, "at 36° from c": 1.81}, "birefringence_at_long_wavelengths": 0.025, "birefringence_at_589_nm": 0.027, "abbe_number": 49, "onset_of_direct_absorption_at_1_per_μm_eV": 5.05, "onset_above_band_gap_eV": 0.28, "onset_of_direct_absorption_at_10_per_μm_eV": 6.27, "direct_absorption_at_589_nm_per_μm": 0, "efficiency_of_an_ideal_solar_cell_0.5_μm_thick_by_direct_absorption_percent": 0.0}, "ground_state": {"method": "r²SCAN+U", "program": "dft", "energy_above_hull_meV_per_atom": 0, "magnetic_order": "ferrimagnetic", "kind_of_order_is_decided_in_this_method": false}, "notes_on_the_results": {"notes": ["Every transition is moved up by 1.19 eV, which makes the least direct gap 4.78 eV, as in HSE06. That is also its band gap.", "The transition across r²SCAN+U's least direct gap, at Γ, is forbidden or nearly so: its Kane energy 2|p|²/m is under 0.01 eV. The first transition at that point whose mean Kane energy is 1 eV or more lies 2.53 eV higher.", "Some polarisation reaches 1 per μm at 4.94 eV, and at 5.82 eV all of them do, a spread of 0.88 eV. The first polarisation lies at 14° from b and the last at 8° from a, 83° apart.", "Up to 12 eV, the mean ε₂, smoothed, has a peak of 3.3 at 8.1 eV.", "The remaining notes are on the crystal's structure and ground state.", "The magnetic order is undecided, since the lowest states are too close to rank with confidence."]}, "run_times": {"this_property": ["HSE06 single point with band energies (38 atoms, 18 k-points, bands at 7 k-points, spin-polarised): 2.5 min on 16 vCPUs (AMD EPYC).", "r²SCAN+U single point with independent-particle optics, 2 runs (38 atoms, 120 k-points, spin-polarised): 5.2 min (1 k-point for the optics, 78 empty bands) and 33 min (113 empty bands) on 16 vCPUs (AMD EPYC).", "Together these used 11 vCPU-hours."]}}